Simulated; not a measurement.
{"formula": "Rb3Pa2USe6", "space_group": "C2/m", "property": "magnetic ground state among collinear orders", "method": {"name": "r²SCAN+rVV10", "program": "dft", "known_error": "On compounds of Ce, Yb and the actinides in our tests, it told rightly whether a magnet has a net moment or is an antiferromagnet in 29 of 41, and gave moments to 30 of 43 that have no magnetic order. Its competing phases and elements may have used any of our builds. Put on one zero, their energies agreed within 0.13 meV per atom in nine of ten, but about one magnetic run in fifty ended in another state."}, "notes": ["The moments are spins alone, and a site's is that within a sphere whose radius is about 0.4 of its atom's shortest bond.", "The values with spin–orbit coupling rest on a further run, with no atom moved and the spins started along c. All the others leave it out. A small change in an actinide's spin doesn't show that the coupling matters little.", "Few compounds of Pa have been made, so a missing competing phase is likelier than usual.", "A partly filled 5f shell has several states in r²SCAN, and a calculation can end in one that is up to 0.1 eV per atom above the lowest, with another gap and another ranking of the magnetic orders.", "The moments on protactinium and uranium are the spins alone, without the orbital moment, which opposes the spin and is usually as large or larger. The real moments on protactinium and uranium, and their order, may be quite different, or they may vanish.", "r²SCAN puts the filled 5f levels of protactinium and uranium too high and the empty ones too low, which can close a gap.", "r²SCAN+rVV10 can give a metal moments that are too large, or that the real one lacks, and can choose the wrong order."], "caution": "Some of these results are doubtful; see the notes after them.", "structure": {"cell": {"a": 7.259, "b": 12.508, "c": 8.442, "beta": 106.5}, "sites": [["Rb", "2a", 0, 0, 0], ["Rb", "4g", 0, 0.3339, 0], ["Pa", "4h", 0, 0.1661, 0.5], ["U", "2d", 0, 0.5, 0.5], ["Se", "4i", 0.2327, 0, 0.7063], ["Se", "8j", 0.2368, 0.3316, 0.7056]], "relaxed_in": "r²SCAN+rVV10", "starting_structure": "a calculated one from the Alexandria database"}, "values": {"magnetic_order": "antiferromagnetic", "kind_of_order_is_decided_in_this_method": false, "net_moment_μB_per_formula_unit": 0.0, "site_moments_μB": {"Pa": [1.31, -1.31], "U": [2.65, -2.65]}, "with_spin_orbit": {"sizes_of_spin_moments_μB": {"Pa": 1.15, "U": {"from": 2.39, "to": 2.53}}, "net_spin_moment_μB_per_formula_unit": 3.51}, "without_it_on_the_same_k_points": {"sizes_of_spin_moments_μB": {"Pa": 1.32, "U": 2.65}, "net_spin_moment_μB_per_formula_unit": 0.0}, "list_of_orders": [{"order": "the ground state's order (spins opposed in none of the Pa–Pa pairs at 4.15 Å, none of the Pa–U pairs at 4.18 Å, none of the Pa–Pa pairs at 4.19 Å and all at 8.44 Å)", "energy_meV_per_magnetic_atom": -3.8}, {"order": "parallel spins", "energy_meV_per_magnetic_atom": 0}, {"order": "spins opposed in none of the Pa–Pa pairs at 4.15 Å, 1/3 of the Pa–U pairs at 4.18 Å, half of the Pa–Pa pairs at 4.19 Å and all at 8.44 Å", "energy_meV_per_magnetic_atom": 46}, {"order": "spins opposed in all of the Pa–Pa pairs at 4.15 Å, 1/3 of the Pa–U pairs at 4.18 Å, half of the Pa–Pa pairs at 4.19 Å and all at 8.44 Å", "energy_meV_per_magnetic_atom": 56}, {"order": "Pa opposed to U (spins opposed in none of the Pa–Pa pairs at 4.15 Å, all of the Pa–U pairs at 4.18 Å, none of the Pa–Pa pairs at 4.19 Å and none at 8.44 Å)", "energy_meV_per_magnetic_atom": 106}]}, "ground_state": {"method": "r²SCAN+rVV10", "program": "dft", "energy_above_hull_meV_per_atom": 22}, "notes_on_the_results": {"notes": ["By their coarse meshes of k-points, the list's energies can be several meV off.", "The magnetic order is undecided, since the lowest states are too close to rank with confidence. One of them has a net moment of 7.0 μB per formula unit, and the values are for another. Spins are parallel out to 8.37 Å, and opposed in all of the U–U pairs at 8.44 Å and in all of the Pa–U pairs at 8.45 Å. The spins form alternating (001) layers, 8.1 Å apart.", "This is the lowest state found from 15 collinear starts. The list's distances and energies, per Pa or U atom, are from rougher runs with fewer k-points, on the structure relaxed from parallel spins. With the full k-points, and relaxed only where that promised a gain, this state lies 3.8 meV per Pa or U atom below parallel spins. Relaxing this order promised next to no gain, so its structure is the one to which the parallel start relaxed. The list leaves out further states, from +54 up."]}}